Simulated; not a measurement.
{"formula": "Sr2NiCu3Sb4", "space_group": "P-4m2", "property": "electric field gradients and quadrupole couplings", "method": {"name": "r²SCAN", "program": "dft", "known_error": "In our tests on 74 crystals, 83 quadrupole couplings of various elements lay typically 10% from the measured ones, and within 25% four times in five, though small ones can be far off."}, "notes": ["The gradients are for atoms at rest. Vzz is the tensor's principal value of largest size. A coupling is the size of eQVzz/h, for the isotope's tabulated quadrupole moment Q (Stone, IAEA, INDC(NDS)-0833, 2021). A site's number counts its element's sites in the structure's order.", "Spin–orbit coupling is left out, which can move the gradients at and beside Sb. In our tests it moved some heavy elements' by next to nothing, and Bi's in Bi₂Se₃ by over half."], "caution": "Some of these results are doubtful; see the notes after them.", "values": {"sites": {"Sr": {"Vzz_1e21_V_per_m2": 1.19, "asymmetry": 0.74, "isotope": "87Sr", "quadrupole_coupling_size_MHz": 8.75, "highest_NQR_line_MHz": 1.39}, "Ni": {"Vzz_1e21_V_per_m2": null}, "Cu1": {"Vzz_1e21_V_per_m2": 0.11, "asymmetry": 0.0, "Vzz_axis": "along c", "isotope": "63Cu", "quadrupole_coupling_size_MHz": 0.562, "highest_NQR_line_MHz": 0.281}, "Cu2": {"Vzz_1e21_V_per_m2": -1.74, "asymmetry": 0.06, "Vzz_axis": "along c (towards a neighbouring Sb)", "isotope": "63Cu", "quadrupole_coupling_size_MHz": 9.28, "highest_NQR_line_MHz": 4.64}, "Sb1": {"Vzz_1e21_V_per_m2": -26.1, "asymmetry": 0.0, "isotope": "121Sb", "quadrupole_coupling_size_MHz": 342, "highest_NQR_line_MHz": 103}, "Sb2": {"Vzz_1e21_V_per_m2": -25.3, "asymmetry": 0.0, "isotope": "121Sb", "quadrupole_coupling_size_MHz": 332, "highest_NQR_line_MHz": 99.7}, "Sb3": {"Vzz_1e21_V_per_m2": -1.93, "asymmetry": 0.11, "isotope": "121Sb", "quadrupole_coupling_size_MHz": 25.3, "highest_NQR_line_MHz": 7.57}}}, "structure": {"cell": {"a": 4.562, "c": 10.576}, "sites": [["Sr", "2g", 0, 0.5, 0.2361], ["Ni", "1a", 0, 0, 0], ["Cu", "1b", 0.5, 0.5, 0], ["Cu", "2g", 0, 0.5, 0.6337], ["Sb", "1c", 0.5, 0.5, 0.5], ["Sb", "1d", 0, 0, 0.5], ["Sb", "2g", 0, 0.5, 0.8777]], "relaxed_in": "r²SCAN", "starting_structure": "a calculated one from the Alexandria database"}, "ground_state": {"method": "r²SCAN", "program": "dft", "energy_above_hull_meV_per_atom": 67, "magnetic_order": "none"}, "notes_on_the_results": {"notes": ["In 10²¹ V/m², Vzz comes out as −0.04 (asymmetry 0.00) at Ni. That isn't given as a value, since it changes much with the k-points.", "At Cu1, a coarser mesh of k-points changes the gradient by 14%.", "By Löwdin's projections, Cu1's d orbitals hold 9.77 electrons, and dxy + dx²−y² − (dxz + dyz)/2 − dz² is +0.01, with z along the axis of Vzz; Cu2's d orbitals hold 9.76 electrons, and dxy + dx²−y² − (dxz + dyz)/2 − dz² is 0.00, with z along the axis of Vzz. These counts move charge from anions to cations, so they compare only between sites with like neighbours, and to about 0.03 electron. A positive imbalance makes Vzz more positive, but uneven p orbitals, which aren't counted, often outweigh it.", "At Sr, Sb1, Sb2 and Sb3, a coarser mesh of k-points may change the gradient by up to a quarter, or by 0.04 × 10²¹ V/m² where it is small."]}, "run_times": {"this_property": ["r²SCAN single point with electric field gradients (10 atoms, 1,800 k-points): 41 s on 16 vCPUs (AMD EPYC).", "r²SCAN single point with electric field gradients (10 atoms, 800 k-points): 75 s on 4 vCPUs (AMD EPYC).", "r²SCAN single point (10 atoms, 384 k-points): 69 s on 4 vCPUs (AMD EPYC).", "Together these used 21 vCPU-minutes."]}}